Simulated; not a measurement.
{"formula": "Cs2SnAs2O6", "space_group": "P-3m1", "property": "Mössbauer parameters", "of": {"nucleus": "119Sn"}, "method": {"name": "r²SCAN", "program": "dft", "known_error": "In our tests its isomer shifts missed 27 measured ones by 0.12 mm/s on average, and its splittings were typically a quarter off, and too large for tin(II)."}, "notes": ["The parameters are for atoms at rest. Velocities are for the γ ray of 23.87 keV. The splitting has the sign of eQVzz, for the excited level's tabulated quadrupole moment Q of −132 mb (Stone, IAEA, INDC(NDS)-0833, 2021).", "The isomer shift is against CaSnO₃ or SnO₂, from the density at the nucleus by a straight line that is fitted to the measured shifts of 27 sites. How well it ranks similar crystals hasn't been tested.", "Spin–orbit coupling is left out, which can move the gradients at and beside Sn. In our tests it moved some heavy elements' by next to nothing, and Bi's in Bi₂Se₃ by over half.", "The remaining notes are on the crystal's structure and ground state.", "The gap in r²SCAN is typically 20 to 30% too narrow, by our tests."], "values": {"sites": {"Sn": {"isomer_shift_mm_per_s": 0.18, "quadrupole_splitting_mm_per_s": -0.08, "Vzz_1e21_V_per_m2": 0.93, "asymmetry": 0, "Vzz_axis": "along c"}}}, "structure": {"cell": {"a": 5.618, "c": 7.396}, "sites": [["Cs", "2d", "1/3", "2/3", 0.3854], ["Sn", "1a", 0, 0, 0], ["As", "2d", "1/3", "2/3", 0.9366], ["O", "6i", 0.171, 0.829, 0.8247]], "relaxed_in": "r²SCAN", "starting_structure": "a calculated one, made by putting other elements into a structure from the Materials Project or the Crystallography Open Database and relaxing it with the learned potential PET-OMat"}, "ground_state": {"method": "r²SCAN", "program": "dft", "energy_above_hull_meV_per_atom": 11, "magnetic_order": "none"}, "notes_on_the_results": {"notes": ["By Löwdin's projections, Sn's valence shell holds 0.85 s and 1.46 p electrons, of which the p orbital along the axis of Vzz holds 0.46 electrons, and the two across it 0.50 each on average. These counts move charge from anions to cations, so they compare only between sites with like neighbours, and to about 0.03 electron. In our tests an imbalance of under 0.2 electron followed the gradient poorly. In a few test crystals an s electron was worth about +3.6 mm/s of shift, and a p electron −0.4."]}, "run_times": {"this_property": ["r²SCAN single point with electric field gradients (11 atoms, 240 k-points): 12 s on 4 vCPUs (Intel Xeon).", "r²SCAN single point (11 atoms, 240 k-points): 13 s on 4 vCPUs (Intel Xeon).", "Together these used 1.7 vCPU-minutes."]}}